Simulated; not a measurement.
{"formula": "SrCu3P2", "space_group": "C2/m", "property": "optical response and colour of a metal", "method": {"name": "r²SCAN", "program": "dft", "known_error": "In our tests on 21 metals, its reflectance near 633 nm missed the measured one by 4 percentage points in the median, but by 19 to 28 in copper, TiN and AuAl₂, and in an earlier test by 38 in VN."}, "notes": ["The spectrum is that of independent particles, without local fields or spin–orbit coupling. The free electrons' damping isn't calculated, but taken as 0.1 eV. The transitions between bands are smeared by 0.1 eV, and their lifetimes, which would smooth peaks and dips, are left out.", "A reflectance is a flat surface's at normal incidence, and the colour is that of its mirror reflection in daylight. They and ε are means over polarisations. The film is free-standing and has that mean ε, and the sunlight is AM1.5G. The sphere is far smaller than the wavelength, and a value for a range is a mean over photon energy. The dip is the lowest clear local minimum from 390 to 750 nm, and its place is only rough.", "r²SCAN puts the filled d bands of Cu too high, so any transitions from them begin too low, in a true metal by some tenths of an eV.", "The lowest plasmon is taken as the first energy at which ε₁ rises through zero with an ε₂ under 2, or under 5 if that zero is sharp. The strongest peak of energy loss can lie far higher. Over 8 eV ε₁ often grazes zero, so the plasmon can be many eV wide, and another zero could have counted. Its energy hasn't been tested against measurement."], "values": {"unscreened_plasma_energy_of_free_electrons_eV": 2.82, "least_unscreened_plasma_energy_over_polarisations_eV": 1.73, "polarisation_of_plasmon_and_onset": "in the direction in which the crystal conducts best", "lowest_plasmon_eV": 15.56, "interband_onset_eV": null, "reflectance_percent": {"450 nm": 44, "550 nm": 44, "633 nm": 40, "650 nm": 40}, "permittivity_at_633_nm": {"ε1": 9.2, "ε2": 12}, "dip_in_reflectance": {"wavelength_nm": 720, "reflectance_percent": 39}, "interband_ε2": {"0.5 eV": 20, "0.75 eV": 14, "1 eV": 14, "1.25 eV": 12, "1.5 eV": 13, "2 eV": 12, "3 eV": 11, "5 eV": 8.5}, "colour_CIELAB": {"L*": 72, "a*": -3, "b*": -1, "C*": 3}, "sunlight_absorbed_by_an_opaque_piece_percent": 57, "daylight_through_a_10_nm_film_percent": 30, "width_of_hyperbolic_range_eV": 0.0, "absorption_of_a_small_sphere_in_water_um2_per_um3": {"400 to 700 nm": 13, "700 to 1350 nm": 6.2}, "mean_interband_ε2_from_800_to_2500_nm": 14}, "structure": {"cell": {"a": 14.86, "b": 3.945, "c": 7.193, "beta": 113.83}, "sites": [["Sr", "4i", 0.1497, 0, 0.0665], ["Cu", "4i", 0.044, 0, 0.3778], ["Cu", "4i", 0.3127, 0, 0.5569], ["Cu", "4i", 0.4085, 0, 0.3413], ["P", "4i", 0.1879, 0, 0.6744], ["P", "4i", 0.4791, 0, 0.8102]], "relaxed_in": "r²SCAN", "starting_structure": "a calculated one from the Alexandria database"}, "ground_state": {"method": "r²SCAN", "program": "dft", "energy_above_hull_meV_per_atom": 0, "magnetic_order": "none"}, "notes_on_the_results": {"notes": ["The free electrons' plasma energy is 2.82 eV (3.4 along b, 3.0 at 4° from c and 1.7 nearly perpendicular to the bc plane). The plasmon is given for light polarised in the direction in which the crystal conducts best. That polarisation's ε₁ first rises through zero at 0.94 eV, but with an ε₂ of 11 that is too damped to count as a plasmon. The lowest zero that is sharp, or has little loss, is the plasmon at 15.56 eV.", "Up to 8 eV, the mean ε₂ of the transitions between bands has a local peak of 15 at 2.4 eV. For light polarised in the direction in which the crystal conducts best, the ε₂ of the transitions between bands is already over 1 at 0.3 eV, the lowest energy that is looked at, so no onset is given. A clear window, in which it stays under 1 just above the plasmon, is looked for only where the plasmon lies under 5 eV.", "At 633 nm, by axis, ε is 4.9 + 16i at 12° from c, 9.8 + 8.9i along b and 13 + 11i at 36° from a. Depending on the polarisation, the reflectance runs from 35 to 46%, a contrast of 11 points.", "The absorption of a small sphere of it in water has no strong, clear peak between 0.5 and 5 eV, but rises to 53 μm² per μm³ by 5 eV. The sphere's plasmon needs ε₁ near −3.5 and a small ε₂.", "From 4.79 eV to 5.90 eV, ε₁ is negative for one polarisation and positive for another, and that is the widest of several such stretches. But to count as hyperbolic it has to be larger in size than ε₂ in both, and no such range is 0.05 eV wide. Within that stretch it comes nearest at 5.55 eV, where ε is −0.74 + 6.7i along b and 0.70 + 6.5i at 33° from c."]}, "run_times": {"this_property": ["r²SCAN single point with independent-particle optics (12 atoms, 384 k-points, 146 bands, k·p interpolation between the k-points): 63 s on 16 vCPUs (AMD EPYC)."]}}